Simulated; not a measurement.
{"formula": "CaBi2O6", "space_group": "P4_2/mnm", "property": "surface energy and work function", "of": {"face": "(1 0 1)", "termination": "O, with BiO at 0.25 Å beneath it as cut"}, "method": {"name": "r²SCAN on a slab", "program": "dft", "known_error": "In our r²SCAN tests, work functions were 0.2 eV too low on average and up to 0.7 (37 faces of 16 crystals), and five elements' mean surface energies within 21% of measurement; compounds' are untested."}, "notes": ["The surface stress is rough: in our test on one face of a metal, it went from 0.8 to 1.9 N/m with the mesh and the thickness.", "The cut breaks 14.1 Bi–O (2.12 to 2.13 Å) bonds per nm², for the two new faces together.", "The slab is bare and stoichiometric. A learned potential (PET-OMat) chose its cut and starting positions, from which r²SCAN relaxed it. A reconstruction may have been missed, and no other thickness was tried.", "The values leave out spin–orbit coupling.", "The remaining notes are on the crystal's structure and ground state.", "The ground state's two gaps alone don't show whether spin–orbit coupling has inverted the bands."], "caution": "Some of these results are doubtful; see the notes after them.", "structure": {"cell": {"a": 5.013, "c": 10.111}, "sites": [["Ca", "2a", 0, 0, 0], ["Bi", "4e", 0, 0, 0.3328], ["O", "4f", 0.3178, 0.3178, 0], ["O", "8j", 0.2979, 0.2979, 0.3214]], "relaxed_in": "r²SCAN", "starting_structure": "a guess, made by putting other elements into another crystal's structure, and relaxing or resizing it with learned potentials", "slab": {"atoms": 54, "thickness_A": 13.5, "surface_cell": {"a": 5.01, "b": 11.29, "gamma": 90.0}}}, "values": {"surface_energy_J_per_m2": 1.02, "work_function_eV": null, "tensile_surface_stress_averaged_over_directions_N_per_m": -0.9, "outer_atoms_move_out_from_slab_middle_A": {"O": 0.24}}, "ground_state": {"method": "r²SCAN", "program": "dft", "energy_above_hull_meV_per_atom": 55, "magnetic_order": "none"}, "notes_on_the_results": {"notes": ["The crystal has next to no gap, but the slab has one of 0.83 eV, and its Fermi level is taken at the middle of that. So its levels are unreliable, and aren't given as values.", "Another cut of this face gives 1.03 J/m².", "The remaining notes are on the crystal's structure and ground state.", "Another structure of this formula, one built by analogy with a form of SrBi₂O₆, in space group P-31m, lies 27 meV per atom below the crystal.", "In r²SCAN, a gap as narrow as this crystal's is often half the real one, or less."]}, "run_times": {"this_property": ["The learned potential PET-OMat, first guess at the structure, which DFT may not use (18 atoms): 10 s on 4 vCPUs (AMD EPYC).", "The learned potential PET-OMat, screening and relaxations of candidate slabs, 3 runs (at most 112 atoms): from 2.2 min (1 face) to 9.8 min (13 faces) on 16 vCPUs (AMD EPYC), summing to 15 min.", "r²SCAN relaxation in a fixed cell, 4 runs (32 k-points, cell with vacuum): from 72 s (54 atoms, 9 steps) to 4.3 min (72 atoms, 9 steps) on 16 vCPUs, summing to 10 min.", "r²SCAN single point, 7 runs: from 40 s (18 atoms, 858 k-points) to 4.9 min (72 atoms, 66 k-points, cell with vacuum) on 16 vCPUs (Intel Xeon), summing to 13 min.", "r²SCAN single point with band energies, 2 runs (54 atoms, 55 k-points, bands at 18 k-points, cell with vacuum): 46 s to 2.2 min each on 16 vCPUs.", "Together these used 11 vCPU-hours.", "These runs were for 4 cuts of its faces together."]}}